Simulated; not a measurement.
{"defect": "a vacancy of O", "place": "5.4 Å into the amorphous SiO₂ from interface 2, Si(001) under SiO₂", "stack": "SiO₂ on Si(001)", "series": ["the O vacancy in a stack of SiO₂ on Si(001), by its depth at interface 2, Si(001) under SiO₂"], "model": "The clean cell has 258 atoms and is 12.2 × 12.2 Å in the plane. It repeats 18 Å of Si and 12 Å of amorphous SiO₂, with no vacuum. In the plane the Si has r²SCAN's lattice constant (a = 5.444 Å). The film is one small, fully bonded network of about 2.3 g/cm³, which stands in for the glass. The channel's atoms with one, two and three bonds to O number 2, 6 and 2 at interface 1, and 4, 5 and 2 at interface 2. The cell is one of 48 networks that were annealed by switching bonds under a model of springs, with six H atoms on chosen sorts of site. The learned potential PET-MAD relaxed the lowest, and r²SCAN chose among eight for a low energy, a clean gap, a small field in the channel and a usual density. The cell was aged until 47 anneals and pushes with PET-MAD proposed nothing that r²SCAN put 0.01 eV lower. r²SCAN then relaxed its atoms and its period. A real interface has many local structures, and this is only one.", "method": "Plane-wave PAW DFT in our DFT code, with waves that fade out about a cutoff of 510 eV and end at 561, the one k-point (¼, ¼, ¼) and 0.01 eV of Gaussian smearing. The meta-GGA r²SCAN and the screened hybrid HSE06 each relaxed all the atoms, at a fixed lattice. The learned potential PET-MAD, which knows no charge, relaxed 48 starts near this site and proposed 12 forms. Rough neutral single points, and then the relaxed states' orbitals, suggested which charges could be stable with the Fermi level between about -1.6 and 2.7 eV on HSE06's scale below. No charge past ±4 was tried, nor past ±2 in a cell that differs from the clean one only by an O atom or an added H. r²SCAN relaxed the likeliest forms, and some that were built by rule, with the charge +2 or 0. In each charge that it held, it also relaxed any new form among the lowest two that another learned potential found from those forms and 32 or more distortions. That search had two rounds, whose starts and forms are counted together, repeats included. The second had more and other distortions, and handed up to twice as many forms to r²SCAN. HSE06 relaxed the lowest of them and further starts, with the charge 0. Each charge's lowest state was then solved again, in every functional, with a free spin and a search for lower electronic states. A charge counts only if it stays at the defect. Its periodic images are removed by this study's own solution of Komsa and Pasquarello's model, with a Gaussian charge and a fitted dipole between layers of calculated permittivity, lined up at the far atoms. As a check, HSE06 relaxed each state again in a cell of twice the area, without that search. A layer's band edges are calculated apart, in the same functional on a k-mesh, and lined up by the potential at its inner atoms. They are the bulk material's, and lack a thin layer's confinement, though a monolayer's are those of the lone sheet. A crystal's have r²SCAN's shift from spin–orbit coupling, which nothing else has, and a glass's lie in the tails of its bands. No energy has vibrations or temperature.", "known_errors": "Against 10 measured levels of dangling bonds at Si and SiC under SiO₂, HSE06 was 0.58 eV off on average (28% of the gap). That failed our check, as it did no better between like cases than predicting no change. On Si its +1/0 levels were on average 0.31 eV too low (28%), and its 0/−1 levels 0.13 eV too high (12%). On SiC those of a C adatom over a second-layer C, which may not be the measured centre, were 2.01 eV too high (62%). Against 46 measured levels of main-group defects in bulk crystals, placed in the middle of such stacks' channels, HSE06 gave a value for 43, and was 0.13 eV off on average (7% of the gap). That missed our marks, but beat predicting no change between like cases. Against 24 measured levels of transition metals placed likewise, HSE06 was 0.18 eV off on average (13% of the gap). That passed our check. Against 9 measured levels in insulators, which are less surely assigned, HSE06 gave a value for 7, and was 0.54 eV off on average (8% of the insulator's calculated gap), mostly too low. That missed our marks, but beat predicting no change between like cases. Against 36 measured valence offsets at insulators, HSE06 was 0.73 eV off on average (36% of their size), mostly too low. That missed our marks, but beat predicting no change between like cases. HSE06's isotropic hyperfine couplings were a median of 22% from 9 measured ones. That missed our marks, but beat predicting no change between like cases. This stack's HSE06 barrier for holes from Si into amorphous SiO₂, as a mean over its interfaces, is 0.74 eV (17%) under the median of 4 laboratories' measurements. This stack's HSE06 barrier for electrons from the valence edge of Si into amorphous SiO₂, as a mean over its interfaces, is 0.49 eV (12%) under the median of 2 laboratories' measurements. A 4×4 k-mesh moved r²SCAN's formation energies of seven defects by up to 0.03 eV (about 1%) in a stack on Si that is 12 Å wide, and a Si vacancy's by 0.18 eV (about 5%) in one of 11 Å. The search for forms had one round unless the method says two, and it can miss a lower one, above all in a glass. After one round, a harder search put some charge over 0.1 eV lower in r²SCAN in 18 of 70 random defects, by 0.55 eV on average (19% of those formation energies) and up to 1.3. After two, a third round did so in 8 of 50 others, by 0.47 eV on average (23% of those formation energies) and up to 1.0. A state with fewer than two unpaired electrons had our DFT code's light search for lower electronic states, and its standard one lowered none of 180 such states. In 139 defects, VASP's r²SCAN levels on the same structures differed by 0.02 eV on average (0.8% of the first layer's HSE06 gap).", "notes": ["Other charges were tried only in r²SCAN, which gave none that HSE06 took up. This cell can't show a shallow level.", "The defect may have further levels in its own layer's wider gap, since a charge whose orbital lies in the bands of Si can't be kept on it here."], "conventions": "Edges, levels and orbitals count from each functional's own valence edge of Si, where that layer comes nearest to the defect. A formation energy has the Fermi level there, and exchanges atoms with O₂ molecules. Atoms keep their numbers in the clean stack. The near atoms' places count from the defect's centre, with z across the layers. Each is at its periodic image nearest that, so a bond may cross the cell's edge. An IAO charge is an atom's charge in our DFT code's intrinsic atomic orbitals.", "the_site_in_the_clean_stack_in_HSE06": {"atoms": [{"atom": "O246", "bonds_angstrom": ["Si 1.604", "Si 1.611"], "bond_angles_degrees": [129.1], "iao_charge": -0.93}], "distances_between_its_neighbours_angstrom": [2.9]}, "band_edges_eV": {"HSE06": {"Si": {"valence": 0.0, "conduction": 1.13}, "amorphous SiO₂": {"valence": -3.77, "conduction": 3.71}}, "HISS": {"Si": {"valence": 0.0, "conduction": 1.41}, "amorphous SiO₂": {"valence": -4.28, "conduction": 4.27}}, "TASK": {"Si": {"valence": 0.0, "conduction": 1.0}, "amorphous SiO₂": {"valence": -3.56, "conduction": 4.94}}, "r²SCAN": {"Si": {"valence": 0.0, "conduction": 0.76}, "amorphous SiO₂": {"valence": -3.18, "conduction": 3.19}}, "G₀W₀ from HSE06, in the bulk crystal, on HSE06's scale, with no like correction to the defect's levels": {"known_error": "G₀W₀'s edges aren't shown to be better than the hybrids'. It has no vertex terms or vibrations, its gap of Si is 1.41 eV, or 26% over the 1.12 measured at room temperature, and a start from r²SCAN made seven crystals' gaps 6 to 15% narrower.", "Si": {"valence": -0.55, "conduction": 0.86}}}, "lowest held charges as the Fermi level rises through the gap of Si": {"HSE06": ["0"], "HISS": ["0"], "TASK": ["0"], "r²SCAN": ["0"]}, "charge_states": [{"charge": "0", "formation_energy_eV": {"HSE06": 4.83, "HISS": 5.17, "r²SCAN": 5.04}, "in_HSE06": {"net_spin_moment_mu_B": 0, "atoms": [{"atom": "Si168", "bonds_angstrom": {"O249": 1.639, "O224": 1.65, "O233": 1.657, "Si175": 2.318}, "bond_angles_degrees": [98.5, 102.7, 103.8, 106.1, 119.4, 127.7], "iao_charge": 1.36, "iao_charge_in_the_clean_stack": 1.83}, {"atom": "Si175", "bonds_angstrom": {"O228": 1.612, "O244": 1.62, "O186": 1.621, "Si168": 2.318}, "bond_angles_degrees": [104.0, 105.4, 105.9, 107.9, 111.7, 120.8], "iao_charge": 1.43, "iao_charge_in_the_clean_stack": 1.84}], "distances_across_the_defect_angstrom": {"Si168–Si175": 2.32}, "new_bonds_angstrom": {"Si168–Si175": 2.32}, "largest_move_of_a_host_atom_angstrom": {"within 5 Å": 0.63, "beyond": 0.27}, "localised_orbitals": [{"eV": -2.83, "spin": "both", "filling": 1.0, "share_on_the_near_atoms": 0.52, "largest_shares": {"Si168": 0.13, "Si175": 0.12, "O224": 0.07, "O244": 0.06}}], "included_correction_for_periodic_images_eV": 0.0, "near_atoms_angstrom": {"Si175": [-1.2, 0.56, 0.29], "Si168": [0.81, -0.13, 1.2], "O186": [-1.72, -0.05, -1.12], "O249": [2.27, -0.24, 0.46], "O244": [-1.13, 2.18, 0.26], "O224": [0.49, -1.63, 1.8], "O228": [-2.29, 0.19, 1.42], "O233": [1.04, 1.13, 2.26], "O219": [0.5, 2.35, -1.77], "Si146": [-0.29, 3.2, -0.64], "O223": [-0.09, -3.27, -0.24], "Si154": [-0.2, -3.05, 1.37], "Si162": [-2.0, 0.09, -2.71], "O213": [-0.63, 0.6, -3.42], "Si151": [0.29, 1.94, -3.33], "O179": [-1.79, -3.04, 1.63], "Si147": [3.7, -0.09, 1.23]}}, "change of HSE06's formation energy in a cell of twice the area, eV": 0.03}], "to_add_to_HSE06's_formation_energies_eV": {"with O from amorphous SiO₂ that is in equilibrium with the element Si": -4.29}, "charges_tried_and_not_held": {"r²SCAN": {"+2": "a hole lay in the stack's own filled states, wholly or in part"}}, "agreement_of_the_functionals": {"formation_energies_of_one_sign": "1 of 1"}, "run_times": ["r²SCAN relaxation in our DFT code, 7 runs (257 to 258 atoms): 66 to 216 s each on 16 vCPUs (AMD EPYC, Intel Xeon).", "search of the defect's forms with the learned potential PET-MAD, 2 runs (257 atoms): 245 to 574 s each on 16 vCPUs (AMD EPYC, Intel Xeon).", "r²SCAN single point with a search for lower states in our DFT code, 2 runs (257 to 258 atoms): 119 to 163 s each on 16 vCPUs (AMD EPYC).", "r²SCAN rough single points on the proposed forms in our DFT code, 4 runs (257 atoms): 35 to 107 s each on 16 vCPUs (AMD EPYC, Intel Xeon).", "relaxations with a learned potential, and not DFT, 2 runs (257 atoms): 6 to 9 s each on one shared H100.", "HSE06 relaxation in our DFT code (258 atoms): 20 s on one H100.", "HSE06 single point with a search for lower states in our DFT code, 2 runs (257 to 258 atoms): 34 to 38 s each on one H200.", "HSE06 relaxation in our DFT code, 3 runs (257 to 516 atoms): 22 to 45 s each on one H200.", "HISS single point with a search for lower states in our DFT code, 2 runs (257 to 258 atoms): 49 to 60 s each on one H200.", "TASK single point with a search for lower states in our DFT code, 2 runs (257 to 258 atoms): 103 to 191 s each on 16 vCPUs (AMD EPYC, Intel Xeon)."]}